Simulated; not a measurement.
{"formula": "GaO", "space_group": "P4_12_12", "property": "thermal expansion", "method": {"name": "the quasi-harmonic approximation to first order (Grüneisen's relation), by finite displacements in r²SCAN", "program": "The DFT code for the forces and stresses, with our own scripts for the phonons and their sums", "known_error": "In our test of r²SCAN on 31 insulators without moments, mostly simple and all bonded in three dimensions, the mean coefficient near 300 K was typically 9% from the measured one, and nine in ten were within 20%, while the seven whose axes were compared, all uniaxial, were typically 1 × 10⁻⁶/K off along an axis and 4 at worst, which a crystal that expands more may exceed."}, "notes": ["The phonons are frozen waves at one special wavevector, in a supercell of 64 atoms, with the crystal pulled and pushed by up to 0.8%.", "The modes and the stiffness are kept as at 0 K, so above 300 K a real crystal's coefficient usually rises further than these do.", "The full quasi-harmonic approximation, which lets the crystal soften as it swells and here, as a simplification, takes each frequency as a straight line in the strain, tends to overshoot in insulators.", "The listed modes are at the volume of 0 K, and their Grüneisen parameters are for pressure from all sides. A single mode's is less sure than a group's, above all at a low frequency.", "Left out are defects, melting and other changes of phase, and any anharmonicity beyond the modes' shift with strain.", "A mean coefficient is over the directions, and at one temperature unless a range is named. The bulk moduli are Reuss's bound. Those at 0 and 300 K are the static lattice's at those temperatures' volumes, so they have only the softening that comes from swelling. The modes are grouped by frequency, and their Grüneisen parameters are weighted by heat capacity. Those, the thermal pressures and any compliances are at the volume of 0 K with zero-point motion, and the mean coefficient is the thermal pressure over three times the modulus there.", "Wavevectors q are in the reciprocal axes of the conventional cell.", "The remaining notes are on the crystal's structure and ground state.", "The crystal lies 61 meV per atom above another structure of this formula, one from our own calculations in space group Pbca.", "The gap in r²SCAN is typically 20 to 30% too narrow, by our tests."], "values": {"mean_linear_expansion_at_300_K_1e-6_per_K": 0.0, "expansion_by_axis_at_300_K_1e-6_per_K": {"a": -0.8, "b": -0.8, "c": 1.7}, "thermal_pressure_by_axis_at_300_K_MPa_per_K": {"a": -0.02, "b": -0.02, "c": 0.23}, "compliances_at_0_K_per_TPa": {"S11 + S12": 7.17, "S13": -2.7, "S33": 6.8}, "mean_linear_expansion_by_temperature_1e-6_per_K": {"100 K": -2.3, "200 K": -1.1, "300 K": 0.0, "400 K": 0.7, "500 K": 1.2, "700 K": 1.6, "1000 K": 1.9, "1300 K": 2.0}, "mean_linear_expansion_from_300_to_1000_K_1e-6_per_K": 1.3, "fully_quasi_harmonic_expansion_at_300_K_1e-6_per_K": 0.0, "mean_gruneisen_parameter_at_300_K": 0.01, "mean_frequency_by_third_of_the_modes_cm-1": {"lowest": 123, "middle": 276, "highest": 616}, "gruneisen_parameter_by_third_of_the_modes": {"lowest": -1.1, "middle": 0.5, "highest": 1.3}, "part_of_mean_expansion_by_third_of_the_modes_1e-6_per_K": {"lowest": -3.2, "middle": 1.3, "highest": 2.0}, "thermal_pressure_at_300_K_MPa_per_K": 0.01, "zero_point_swelling_percent_of_volume": 0.55, "volume_at_300_K_Å3_per_atom": 16.11, "density_at_300_K_g_per_cm3": 4.42, "static_bulk_modulus_GPa": 98, "bulk_modulus_at_0_K_GPa": 97, "bulk_modulus_at_300_K_GPa": 97, "heat_capacity_at_constant_pressure_at_300_K_J_per_K_mol_atoms": 19.5, "specific_heat_at_300_K_J_per_g_K": 0.455, "calculated_wavevectors": [{"at": "q = (1/4, 1/4, 1/4)", "modes_as_cm-1_and_gruneisen_parameter": [[43, -3.5], [64, -1.1], [75, -1.7], [90, -1.5], [99, -2.1], [108, -1.4], [113, -2.0], [120, -1.1], [126, -0.2], [141, -0.1], [151, 0.0], [154, 0.0], [158, -1.3], [167, -0.1], [175, -0.94], [180, -0.63], [195, 0.61], [220, 0.22], [221, 0.16], [226, 0.03], [227, 0.1], [251, 0.46], [260, 0.08], [268, 0.21], [280, 0.54], [286, 0.67], [309, 0.84], [311, 0.44], [319, 0.51], [329, 1.04], [351, 1.18], [357, 1.13], [482, 1.21], [483, 1.23], [501, 1.16], [505, 1.17], [515, 1.31], [522, 1.4], [542, 1.27], [577, 1.1], [627, 1.63], [633, 1.59], [677, 1.44], [684, 1.31], [759, 1.37], [770, 1.28], [782, 1.31], [802, 1.25]]}]}, "structure": {"cell": {"a": 5.351, "c": 8.961}, "sites": [["Ga", "8b", 0.0532, 0.1641, 0.1523], ["O", "8b", 0.0587, 0.7375, 0.4604]], "relaxed_in": "r²SCAN", "starting_structure": "a calculated one from the Alexandria database"}, "ground_state": {"method": "r²SCAN", "program": "dft", "energy_above_hull_meV_per_atom": 61, "magnetic_order": "none"}, "notes_on_the_results": {"notes": ["As a check, a set that samples the zone more coarsely (2 special wavevectors, in supercells of up to 32 atoms) gives a mean coefficient of 0.1 × 10⁻⁶/K and a mean Grüneisen parameter of 0.01, both at 300 K. Along an axis the two sets' coefficients differ by up to 0.2 × 10⁻⁶/K. Both sets were chosen by the learned potentials PET-OMAD and PET-MAD, which give 2.7 and −1.4 × 10⁻⁶/K for the mean coefficient at 300 K, on structures that the potentials relaxed and DFT didn't.", "In the coarser set of wavevectors, the Grüneisen parameters of the groups of modes differ by up to 0.03, and their mean frequencies by up to 2%.", "Modes with a negative Grüneisen parameter, which stiffen as the crystal swells, take 3.2 × 10⁻⁶/K from the mean coefficient, which is 99% of what the rest adds. In the coarser set that share is 98%. They lie at 98 cm⁻¹ on average, with 72% of their kinetic energy on Ga.", "In DFT the crystal has no imaginary mode at the wavevectors that were calculated for these numbers, near the volume that zero-point motion gives it. It is stable throughout the zone in the learned potentials PET-OMAD, PET-MAD and PET-OMat, on structures that the potentials relaxed and DFT didn't.", "A separate calculation of its harmonic spectrum, by frozen waves, found no imaginary mode at its own wavevectors."]}, "run_times": {"this_property": ["The learned potential PET-OMAD, relaxation, and quasi-harmonic phonons in supercells (16-atom unit cell): 1.9 min on 4 vCPUs (Intel Xeon).", "The learned potential PET-MAD, relaxation, and quasi-harmonic phonons in supercells (16-atom unit cell): 2.4 min on 4 vCPUs (Intel Xeon).", "The learned potential PET-OMat, relaxation, and quasi-harmonic phonons in supercells (16-atom unit cell): 2.0 min on 4 vCPUs (Intel Xeon).", "r²SCAN single point, 22 runs (16 atoms, 96 k-points): 15 to 22 s each on 4 vCPUs (Intel Xeon), summing to 6.5 min.", "r²SCAN single point, 168 runs: from 11 s (32 atoms, 24 k-points) to 71 s (64 atoms, 12 k-points) on 16 vCPUs (Intel Xeon), summing to 82 min.", "Together these used 23 vCPU-hours."]}}